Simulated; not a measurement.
{"material": "amorphous Si₈₈H₁₂ at 2.372 g/cm³", "family": "covalent amorphous films", "design": {"base": "Si", "second": "H", "second_percent": 12, "third": null, "third_percent": 0, "fourth": null, "fourth_percent": 0, "packing": 104}, "nominal_atomic_percent": {"H": 12.0, "Si": 88.0}, "method": "One cell of this glass, which learned potentials quenched from the melt and DFT then relaxed. One cell's values scatter about the glass's. Springs hindered gas molecules from forming while it was hot, and where there is Si they also hinder any O from bonding to C or H. The density is an input. So fast a quench leaves far more dangling bonds than a real film has, and the composition may really crystallise or unmix. VASP then calculated the cells in r²SCAN+rVV10 at one k-point, without spin. A cell counts as relaxed if no force is over 0.15 eV/Å. A learned potential proposes how the ions follow a strain or a field, and directions in which it slides are pinned. That can leave one cell's modulus a fifth too high. The moduli are Voigt's averages, an upper bound. Neighbours are counted within 0.4 Å of the sum of their covalent radii but not across four-membered rings, and their means are over the atoms other than hydrogen. The mean bond length averages each kind of bond's median, and leaves out bonds to hydrogen. The formation energy is from the elements' crystals and molecules, whose runs had their own cutoff and k-meshes, with no correction. The electrons' responses are plain r²SCAN's. The spectrum is of independent electrons on a finer mesh, with the empty bands raised by HSE06's shift. The index is at 633 nm, from ε∞ in a finite field, with that spectrum's dispersion. A defect's absorption can pull a cell's index below √ε∞.", "check_against_measurements": {"summary": "Against measurements on deposited films, at their measured densities, this method's mean error, and its root-mean-square error in a change, were: Young's modulus 15% high and 31% (9 cases, and 4 with no value); index 31% high and 76% (10 cases, and 7 with no value); dielectric constant κ 4% low and 23% (13 cases, and 1 with no value). Over amorphous materials of all sorts, they were 1% high and 2% for 50 bond lengths, and 1% high and 13% for 53 coordination numbers. The index did no better than predicting no change. No formation energy or thermal conductivity was compared.", "properties": {"Young's modulus": {"bar": "missed, with an error in a change of 31%, against a bar of 22% and 143% for predicting no change", "least_change_taken_as_resolved": "37%"}, "dielectric constant κ": {"bar": "missed, with an error in a change of 23%, against a bar of 15% and 40% for predicting no change", "least_change_taken_as_resolved": "27%"}, "mean bond length": {"bar": "missed, with an error in a change of 2.7% among films, against a bar of 2% and 22% for predicting no change", "least_change_taken_as_resolved": "4%"}, "mean coordination number": {"bar": "missed, with an error in a change of 13% (15% among films), against a bar of 10% and 69% for predicting no change", "least_change_taken_as_resolved": "17%"}}, "failed": {"refractive index": "an error in a change of 76%, against a bar of 3.5% and 18% for predicting no change"}}, "doubts": ["Its gap in r²SCAN is under 0.25 eV on the spectrum's finer mesh, and defect levels often inflate such a cell's ε∞, which here is 15.7."], "atoms_in_the_cell": {"H": 12, "Si": 94}, "density_g_per_cm3": 2.372, "youngs_modulus_gpa": 119.011, "mean_coordination": 4.021, "mean_bond_length_angstrom": 2.326, "formation_energy_ev_per_atom": 0.238, "pressure_gpa": 4.123, "bulk_modulus_gpa": 86.786, "shear_modulus_gpa": 46.802, "electronic_dielectric_constant": 15.651, "hse06_gap_between_levels_at_gamma_ev": 0.742, "failures": [], "structure_from_the_learned_potential": {"cubic_cell_side_angstrom": 12.291, "positions_angstrom": {"H": [[4.599, 4.805, 0.201], [1.975, 1.53, 0.602], [1.94, 11.316, 0.598], [5.976, 7.661, 5.702], [8.572, 3.156, 10.57], [9.243, 2.94, 8.755], [4.35, 9.889, 3.403], [8.274, 7.701, 6.058], [9.134, 6.944, 10.065], [7.08, 3.147, 5.902], [2.581, 10.136, 11.047], [4.643, 3.246, 5.78]], "Si": [[7.123, 6.159, 11.682], [3.791, 5.247, 3.57], [9.185, 4.425, 8.837], [8.258, 0.042, 10.852], [5.5, 7.749, 11.329], [3.524, 4.731, 9.561], [10.745, 2.319, 0.201], [10.584, 8.661, 8.061], [4.138, 5.832, 7.588], [1.394, 4.218, 10.438], [5.397, 3.437, 9.908], [3.08, 8.443, 1.745], [2.401, 7.151, 3.538], [8.984, 8.411, 9.796], [2.741, 10.814, 1.753], [10.803, 7.744, 4.213], [1.785, 7.85, 9.444], [3.475, 6.839, 10.676], [10.245, 3.515, 5.191], [4.824, 2.263, 11.846], [6.314, 6.498, 8.074], [3.465, 2.901, 3.018], [6.98, 12.283, 5.517], [8.18, 11.006, 0.446], [0.18, 3.352, 4.356], [0.193, 6.866, 2.882], [8.788, 7.233, 0.652], [6.465, 10.156, 1.747], [4.074, 0.895, 7.237], [2.238, 6.802, 0.303], [11.966, 2.626, 10.482], [0.257, 9.506, 9.01], [10.841, 4.955, 10.324], [5.156, 1.27, 3.217], [10.56, 5.912, 0.096], [4.695, 0.039, 5.159], [1.596, 4.036, 6.073], [11.954, 1.018, 4.003], [7.38, 1.902, 2.781], [11.66, 9.625, 0.226], [1.05, 0.547, 10.369], [8.748, 3.753, 3.37], [0.668, 0.593, 8.042], [5.968, 4.836, 0.799], [0.033, 7.406, 0.574], [11.047, 0.734, 1.868], [3.513, 11.153, 8.27], [1.029, 10.155, 5.243], [10.323, 4.129, 1.579], [11.214, 10.03, 4.259], [2.941, 11.493, 10.526], [10.026, 11.825, 9.473], [2.657, 8.562, 5.339], [9.772, 1.732, 6.591], [11.916, 11.018, 10.635], [1.538, 11.653, 3.557], [2.041, 1.889, 6.758], [0.112, 4.588, 2.396], [5.328, 8.197, 1.33], [8.841, 0.176, 2.171], [11.032, 6.984, 6.446], [2.508, 7.401, 7.29], [4.787, 0.006, 11.605], [8.681, 11.412, 4.178], [7.121, 5.005, 9.675], [2.9, 2.696, 0.799], [7.331, 10.508, 6.941], [5.891, 1.724, 8.422], [5.695, 6.164, 2.622], [6.61, 8.447, 9.406], [7.457, 1.928, 6.687], [9.638, 10.67, 7.438], [1.612, 4.567, 0.52], [0.717, 5.936, 7.075], [1.332, 10.783, 7.425], [4.381, 10.036, 4.889], [9.437, 9.217, 12.001], [7.707, 6.317, 6.174], [9.638, 5.185, 6.707], [5.73, 10.371, 8.561], [0.366, 5.969, 9.364], [8.565, 2.165, 11.674], [6.764, 2.698, 0.739], [2.095, 1.5, 4.387], [3.871, 4.52, 5.73], [6.261, 12.188, 9.839], [10.932, 1.501, 8.597], [7.558, 5.731, 3.904], [4.851, 11.815, 1.607], [6.39, 9.067, 5.4], [11.889, 10.897, 2.179], [10.467, 11.964, 5.59], [8.823, 7.446, 3.005], [7.701, 9.407, 3.557]]}}, "structure_relaxed_by_dft": {"cubic_cell_side_angstrom": 12.291, "positions_angstrom": {"H": [[4.557, 4.759, 0.278], [1.946, 1.496, 0.7], [1.881, 11.366, 0.579], [5.956, 7.703, 5.715], [8.572, 3.171, 10.618], [9.173, 2.933, 8.73], [4.311, 9.921, 3.383], [8.293, 7.746, 6.084], [9.048, 6.921, 10.058], [7.069, 3.23, 5.993], [2.603, 10.065, 11.079], [4.696, 3.278, 5.794]], "Si": [[7.063, 6.139, 11.7], [3.814, 5.287, 3.595], [9.157, 4.422, 8.842], [8.262, 0.026, 10.789], [5.486, 7.777, 11.325], [3.547, 4.749, 9.595], [10.745, 2.256, 0.217], [10.566, 8.642, 8.02], [4.118, 5.84, 7.61], [1.425, 4.201, 10.413], [5.399, 3.433, 9.953], [3.04, 8.476, 1.774], [2.366, 7.151, 3.563], [8.933, 8.381, 9.73], [2.563, 10.859, 1.81], [10.814, 7.69, 4.175], [1.755, 7.823, 9.457], [3.461, 6.857, 10.698], [10.244, 3.548, 5.19], [4.796, 2.243, 11.888], [6.294, 6.496, 8.075], [3.533, 2.949, 3.038], [7.04, 0.074, 5.495], [8.163, 11.015, 0.406], [0.166, 3.297, 4.381], [0.178, 6.808, 2.847], [8.747, 7.205, 0.634], [6.448, 10.202, 1.747], [4.102, 0.903, 7.324], [2.212, 6.818, 0.319], [11.95, 2.667, 10.5], [0.24, 9.482, 8.985], [10.831, 4.898, 10.307], [5.247, 1.313, 3.181], [10.512, 5.861, 0.072], [4.738, 0.037, 5.188], [1.6, 4.05, 6.055], [12.069, 0.985, 3.99], [7.488, 1.852, 2.775], [11.56, 9.537, 0.092], [1.051, 0.54, 10.407], [8.745, 3.767, 3.371], [0.679, 0.618, 8.064], [5.948, 4.814, 0.847], [12.274, 7.355, 0.53], [11.184, 0.678, 1.862], [3.487, 11.12, 8.26], [1.018, 10.229, 5.203], [10.306, 4.085, 1.581], [11.265, 9.972, 4.119], [2.909, 11.432, 10.526], [10.029, 11.831, 9.389], [2.622, 8.59, 5.352], [9.782, 1.755, 6.579], [11.89, 11.011, 10.581], [1.652, 11.88, 3.725], [2.093, 1.975, 6.886], [0.105, 4.523, 2.396], [5.3, 8.248, 1.324], [8.958, 0.131, 2.114], [11.033, 6.966, 6.42], [2.5, 7.428, 7.299], [4.739, 12.278, 11.614], [8.713, 11.418, 4.133], [7.103, 5.009, 9.678], [2.869, 2.675, 0.851], [7.355, 10.555, 6.898], [5.928, 1.717, 8.477], [5.691, 6.227, 2.621], [6.571, 8.458, 9.377], [7.474, 1.981, 6.727], [9.681, 10.672, 7.338], [1.605, 4.558, 0.51], [0.73, 5.949, 7.05], [1.288, 10.803, 7.408], [4.367, 10.042, 4.875], [9.334, 9.182, 11.924], [7.714, 6.358, 6.181], [9.62, 5.186, 6.714], [5.723, 10.376, 8.493], [0.357, 5.94, 9.35], [8.555, 2.132, 11.671], [6.755, 2.668, 0.76], [2.713, 1.404, 4.658], [3.886, 4.538, 5.751], [6.23, 12.143, 9.857], [10.94, 1.542, 8.584], [7.535, 5.743, 3.917], [4.769, 11.808, 1.642], [6.383, 9.097, 5.376], [11.831, 10.752, 2.016], [10.494, 12.037, 5.511], [8.811, 7.437, 2.985], [7.708, 9.419, 3.538]]}}, "run_times": ["melt and quenches on learned NEPs in LAMMPS, and an anneal on PET-MAD-S 1.6, 6 runs (105 to 112 atoms): 5,459 to 7,091 s each on 4 vCPUs (AMD EPYC).", "r²SCAN+rVV10 relaxation in VASP, 6 runs (105 to 112 atoms): 245 to 587 s each on 16 vCPUs (AMD EPYC, Intel Xeon).", "r²SCAN response to a field in VASP, 2 runs (106 to 112 atoms): 857 to 1,453 s each on 16 vCPUs (AMD EPYC).", "r²SCAN+rVV10 force constants in VASP, 2 runs (106 to 112 atoms): 411 to 519 s each on 16 vCPUs (AMD EPYC).", "r²SCAN+rVV10 elastic constants in VASP, 6 runs (105 to 112 atoms): 359 to 857 s each on 16 vCPUs (AMD EPYC, Intel Xeon).", "HSE06 levels in VASP, 4 runs (106 to 112 atoms): 46 to 101 s each on 16 vCPUs (AMD EPYC, Intel Xeon).", "r²SCAN optical spectrum in VASP, 4 runs (106 to 112 atoms): 197 to 535 s each on 16 vCPUs (AMD EPYC).", "r²SCAN response to a field in VASP, with no result, 2 runs: 39 to 78 s each on 16 vCPUs (AMD EPYC)."]}